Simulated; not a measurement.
{"formula": "Hf3AuIn2", "space_group": "P4/mmm", "property": "relaxed structure and formation energy", "method": {"name": "r²SCAN", "program": "our DFT code", "known_error": "On alloys and other crystals with few anions or none in our tests, it missed measured formation enthalpies by 0.05 eV per atom and volumes by 1.5% on average. Its competing phases and elements may have used any of our builds. Put on one zero, their energies agreed within 0.13 meV per atom in nine of ten, but about one magnetic run in fifty ended in another state."}, "notes": ["A learned potential took the relaxation's first steps, and DFT finished it. No distortion of lower symmetry was looked for, except any that an order of spins or orbitals brings, so the crystal may be unstable against one.", "The values with spin–orbit coupling rest on a further run, with no atom moved. All the others leave it out. In our tests on six compounds, our DFT code and VASP differed by 0.01 eV per atom on average in the coupling's effect on the formation energy.", "The hull is built from a list of measured and predicted phases of these elements, in the same method. Most of those were relaxed by a learned potential and then loosely by DFT, which in a few left the potential's cell as it was.", "In our tests the cohesive energies of 22 transition metals missed by 0.4 eV per atom on average, and a compound carries its elements' errors in proportion.", "The states at the Fermi level are averaged over about 0.1 eV.", "A label such as Hf1 counts that element's sites, in the structure's order.", "The formation energy is relative to hcp Hf, fcc Au and tetragonal In.", "Our list of phases has no other structure of this formula, so none was compared."], "structure": {"cell": {"a": 3.099, "c": 12.836}, "sites": [["Hf", "1a", 0, 0, 0], ["Hf", "2g", 0, 0, 0.3464], ["Au", "1d", 0.5, 0.5, 0.5], ["In", "2h", 0.5, 0.5, 0.1733]], "relaxed_in": "r²SCAN", "before_relaxation": {"source": "a calculated one from the Alexandria database", "space_group": "P4/mmm", "cell": {"a": 3.109, "c": 12.933}, "sites": [["Hf", "1a", 0, 0, 0], ["Hf", "2g", 0, 0, 0.3456], ["Au", "1d", 0.5, 0.5, 0.5], ["In", "2h", 0.5, 0.5, 0.1728]]}}, "values": {"formation_energy_eV_per_atom": -0.329, "energy_above_hull_meV_per_atom": 43, "cohesive_energy_eV_per_atom": 4.88, "band_gap_eV": 0.0, "states_at_fermi_level_per_eV_per_atom": 0.55, "unenhanced_sommerfeld_coefficient_mJ_per_K2_per_mol_of_atoms": 1.29, "density_g_per_cm3": 12.96, "volume_Å3_per_atom": 20.55, "magnetic_order": "none", "formation_energy_with_spin_orbit_eV_per_atom": -0.342, "band_gap_with_spin_orbit_eV": 0.0, "states_at_fermi_level_with_spin_orbit_per_eV_per_atom": 0.56, "dimensions_of_bonding": 3, "is_polar": false, "nearest_neighbours_Å": {"Hf–Au": 2.95, "Hf–Hf": 3.1, "In–In": 3.1}, "neighbours": {"Hf1": "4 Hf at 3.10 Å and 8 In at 3.12 Å [cuboctahedron]", "Hf2": "4 Au at 2.95 Å, 4 Hf at 3.10 Å and 4 In at 3.12 Å [cuboctahedron]", "Au": "8 Hf at 2.95 Å and 4 Au at 3.10 Å [cuboctahedron]", "In": "4 In at 3.10 Å and 8 Hf at 3.12 Å [cuboctahedron]"}, "lowest_mixture_of_other_formulas": [{"formula": "HfIn", "space_group": "P4/mmm", "share_of_atoms": 0.5, "formation_energy_eV_per_atom": -0.257, "structure_is_by_analogy": true}, {"formula": "Hf2Au", "space_group": "I4/mmm", "share_of_atoms": 0.25, "formation_energy_eV_per_atom": -0.461, "structure_is_from": "the Materials Project"}, {"formula": "HfAuIn", "space_group": "F-43m", "share_of_atoms": 0.25, "formation_energy_eV_per_atom": -0.514, "structure_is_by_analogy": true}], "energy_above_that_mixture_meV_per_atom": 43}, "notes_on_the_results": {"notes": ["No lower state came from starting with parallel or opposed spins. The first, coarse run had moments, which died in the relaxation."]}, "run_times": {"relaxation_and_ground_state": ["The learned potential PET-MAD, first guess at the structure, which DFT may not use (6 atoms): 14 s on 4 vCPUs (AMD EPYC).", "Our DFT code, r²SCAN single point, 11 runs: from 8 s (6 atoms, 256 k-points, light settings) to 46 s (12 atoms, 128 k-points, spin-polarised, light settings) on 4 vCPUs (AMD EPYC), summing to 3.9 min.", "Our DFT code, r²SCAN relaxation, 2 runs (6 atoms, 288 k-points, spin-polarised, 5 steps): 13 to 20 s each on 16 vCPUs (AMD EPYC).", "Our DFT code, r²SCAN single point with band energies (6 atoms, 507 k-points, bands at 198 k-points): 25 s on 4 vCPUs (AMD EPYC).", "Our DFT code, r²SCAN single point with density of states (6 atoms, 200 k-points, 1,600-point k-mesh for the density of states): 20 s on 4 vCPUs (AMD EPYC).", "Our DFT code, r²SCAN+SOC single point with density of states (6 atoms, 200 k-points, 1,600-point k-mesh for the density of states): 17 s on 16 vCPUs (AMD EPYC).", "Together these used 33 vCPU-minutes."]}}